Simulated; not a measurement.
{"property": "adsorption energy", "adsorbate": "B2H6", "adsorbate_name": "diborane", "adsorbate_formula": "H6B2", "surface": "bare Ru(0001)", "series": ["Adsorption of B2H6 on the close-packed faces of bare metals, changing the metal", "Adsorption of B2H6 on the metals, nitrides and oxides that meet in selective deposition, changing the surface", "Adsorption of B2H6 on Ru(0001), changing how the surface is ended"], "definition": "The energy of the slab with one adsorbate, less those of the relaxed clean slab and the free adsorbate, so that a negative one means binding. It has no zero-point, thermal or spin–orbit term.", "method": "Plane-wave PAW DFT, with a dipole correction and Gaussian smearing of 0.2 eV, extrapolated to none. r²SCAN+rVV10 relaxed the slabs at a cutoff of 570 eV with a shifted 2×2 mesh, and their energies are single points with a shifted 3×3 mesh. rev-vdW-DF2, vdW-DF2 and RPBE each relaxed the lowest structure and its references again, with no search of its own (so a looser form may be lower in it) and with the slab scaled to its own lattice, at 510 eV (570 for vdW-DF2). The free adsorbate is in a box, at Γ with 0.01 eV of smearing. The DFT code's cutoffs are the middle of a smooth edge, and its single points have its search for lower electronic states. The slab's runs have no spin.", "slab": "The slab was cut from the bulk crystal, with 4 atomic layers. The lowest 2 are held at the bulk's places. Its cell has 64 Ru, and one adsorbate on one side, which is 0.99 per nm².", "search": "The learned potential PET-MAD with D3 and another learned potential proposed poses from 240 starts and 48 further moves. DFT took a few steps in 12 trials, and went on to relax 6. The search was for the whole molecule, and didn't look for its reactions, whose products may lie much lower. Starts were put in contact, so a barrier may lie between the gas and a structure here.", "known_errors": "Against 21 measured energies of atoms, CH₃, CO and NO on late transition metals, most at a higher coverage than ours, r²SCAN+rVV10 failed our check. It missed them by 0.55 eV on average (23% of their mean), always binding too strongly, and changes between like cases by 0.14 eV (38%). The other methods' errors in the energies were 20% in rev-vdW-DF2, 8% in vdW-DF2 and 8% in RPBE. For CO and NO alone r²SCAN+rVV10's error was 51%, and it put CO on another site on 4 of 5 metals where it is measured on top. None of those adsorbates had B. Against the RPA on its own structures, on Cu, Ru, Mo and TiN, r²SCAN+rVV10 bound molecules more strongly by 0.42 eV on average (44%, in 38 cases), and atoms and radicals by 0.45 eV (12%, in 17). rev-vdW-DF2 did so by 21% and 13%. In 70 random cases, two searches that were at least as thorough as this one differed by over 0.05 eV in five (by up to 1.2 eV, or about 50%), and in a sixth only one of them found a minimum with the molecule whole. So a lower structure is missed in a few per cent or more. In 25 cases, 1.3 to 2 times the area moved the energy by 0.02 eV on average (1%), and 0.19 at most. On ten metallic faces two more held layers moved CO's and O's energies by 0.06 eV on average (2%), and by 0.13 at most.", "outcome": "No start stayed whole when DFT relaxed it, even one that began with no bond to the surface, so there is no value for the whole adsorbate. The rest is for the lowest product of those starts or of the same at other sites, which needn't be the lowest that there is.", "energy_of_that_product_eV": {"r²SCAN+rVV10": -3.62, "rev-vdW-DF2": -3.25, "vdW-DF2": -1.58, "RPBE": -2.29}, "agreement": "The 4 functionals agree on the sign. They span 2.04 eV, or 56% of r²SCAN+rVV10's value.", "in_r²SCAN+rVV10": {"geometry": {"about": "A bond here is a distance within 0.4 Å of the sum of two covalent radii, or 0.3 Å with H.", "binding": "It is split into B2H5 (bonded to the surface's Ru) and H (bonded to the surface's Ru). Within the adsorbate 2 B–H bonds opened.", "bonds_to_the_surface": {"adsorbate B (which had bonds to 4 H) to surface Ru": {"ang": [2.15, 2.17, 2.2, 2.34, 2.43], "bond_index_ICOBI": [0.52, 0.44, 0.35, 0.29, 0.21]}, "adsorbate H (which had bonds to 1 B) to surface Ru": {"ang": [1.73, 1.79, 2.05], "bond_index_ICOBI": [0.24, 0.2, 0.1]}, "adsorbate H (which had bonds to 2 B) to surface Ru": {"ang": [1.86, 1.89, 1.9], "bond_index_ICOBI": [0.23, 0.22, 0.22]}}, "height_of_its_lowest_B_over_the_outermost_Ru_ang": 1.66, "its_most_changed_bonds_free_and_adsorbed_ang": {"B–H": [[1.188, 1.362], [1.188, 1.331], [1.313, 1.431], [1.188, 1.269]]}, "largest_move_in_the_slab_but_for_H_ang": {"Ru": 0.08}, "shortest_distance_to_its_periodic_images_ang": 6.79}, "rVV10's_term_within_the_whole_eV": -0.42, "bader_charges_e": {"net_on_the_adsorbate's_atoms": -0.62, "at_its_closest_bonds_before_and_after": {"adsorbate H (which had bonds to 2 B)": [-0.67, -0.27], "adsorbate B (which had bonds to 4 H)": [1.89, 1.19], "adsorbate H (which had bonds to 1 B)": [-0.61, -0.4], "surface Ru": [-0.06, 0.02]}}, "dipole_of_the_free_adsorbate_debye": 0.0, "work_function_clean_and_covered_eV": [5.15, 4.9], "d_band_centre_of_the_clean_site_from_the_fermi_level_eV": {"Ru": -1.59}, "structure": {"about": "In Å, from the slab's nearest atom, with z along the outward normal.", "cell_ang": [[10.788, 0.0, 0.0], [-5.394, 9.343, 0.0], [0.0, 0.0, 27.0]], "adsorbate": ["B 2.30 1.13 1.87", "H 3.16 1.41 2.66", "H 4.07 -0.74 1.03", "H 1.43 2.14 1.86", "B 1.35 -0.45 1.67", "H 0.02 -0.16 1.72", "H 1.58 0.25 2.74", "H 1.48 -1.67 2.03"], "nearest_atoms_of_the_slab": ["Ru 0.00 0.00 0.00", "Ru 1.40 2.35 0.08", "Ru 2.71 0.06 0.06", "Ru 5.47 0.02 0.01", "Ru 4.13 -2.35 0.02", "Ru 1.39 -2.29 0.08", "Ru 4.10 2.38 0.01", "Ru -1.34 -2.34 0.00", "Ru -2.68 0.03 -0.01", "Ru 6.79 -2.31 0.00", "Ru -1.33 2.38 0.00", "Ru 2.74 4.71 0.00", "Ru 5.43 -1.53 -2.04", "Ru 2.75 -1.55 -2.07", "Ru 4.11 0.81 -2.07", "Ru 0.03 4.72 0.00", "Ru 2.75 -4.66 0.01", "Ru 0.04 -4.65 0.01"]}}, "as_the_other_functionals_relaxed_it": {"rev-vdW-DF2": {"lattice_longer_by_percent": 0.5, "bond_from_its_B_to_Ru_ang": 2.16}, "vdW-DF2": {"lattice_longer_by_percent": 3.6, "bond_from_its_B_to_Ru_ang": 2.26}, "RPBE": {"lattice_longer_by_percent": 1.4, "bond_from_its_B_to_Ru_ang": 2.21}}, "orbital_levels_from_the_vacuum_eV": {"about": "An empty level within 1.2 eV of the vacuum is left out.", "r²SCAN+rVV10": {"free_adsorbate": {"highest_filled": -8.14, "lowest_empty": -1.6}}}, "runs_below": "They are those on the slab with its adsorbate, and any that ran out of memory. The references' had like inputs, and are left out with their warnings. The first steps were stopped after six on purpose, which the DFT code can call a failure.", "run_times": ["relaxations with a learned potential, and not DFT (72 atoms): 25 s on one shared H100.", "search for poses with the learned potential PET-MAD-S 1.6.0 and D3 (72 atoms): 712 s on 16 vCPUs (AMD EPYC).", "r²SCAN+rVV10 first steps from several poses in the DFT code, 4 runs (72 atoms): 206 to 854 s each on 8 vCPUs (AMD EPYC).", "r²SCAN+rVV10 relaxation, 5 runs (72 atoms): 247 to 948 s each on 8 vCPUs (AMD EPYC).", "r²SCAN+rVV10 single point, 2 runs (72 atoms): 498 to 801 s each on 8 vCPUs (AMD EPYC, Intel Xeon).", "rev-vdW-DF2 relaxation (72 atoms): 229 s on 8 vCPUs (AMD EPYC).", "rev-vdW-DF2 single point (72 atoms): 126 s on 8 vCPUs (AMD EPYC).", "vdW-DF2 relaxation (72 atoms): 339 s on 8 vCPUs (AMD EPYC).", "vdW-DF2 single point (72 atoms): 102 s on 8 vCPUs (AMD EPYC).", "RPBE relaxation (72 atoms): 212 s on 8 vCPUs (AMD EPYC).", "RPBE single point (72 atoms): 142 s on 8 vCPUs (AMD EPYC)."]}